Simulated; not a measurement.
{"formula": "C5H2N4", "space_group": "Pca2_1", "property": "band gap under pressure", "method": {"name": "r²SCAN+rVV10, from cells of slightly less and more volume with the shape and atoms relaxed, at 0 K", "program": "dft", "known_error": "In our tests of r²SCAN on nine mostly stiff crystals without moments, the gap's dE/d ln V was on average 1.0 eV from the measured one and its dE/dP 7 meV per GPa, though a soft crystal's error per GPa can be many times that."}, "notes": ["Its molecules, chains or layers are only weakly bound to one another, so the modulus, and any slope per GPa, is rough.", "The remaining notes are on the crystal's structure and ground state.", "In a crystal of molecules, the gap in r²SCAN+rVV10 was typically 35 to 45% narrower than by G₀W₀ in our tests."], "values": {"gap_slope_with_pressure_meV_per_GPa": -120, "gap_slope_with_log_volume_eV": 2.09, "least_direct_gap_slope_with_log_volume_eV": 2.09, "hydrostatic_bulk_modulus_GPa": 17.5}, "structure": {"cell": {"a": 13.097, "b": 5.719, "c": 6.873}, "sites": [["C", "4a", 0.0067, 0.0107, -0.0044], ["C", "4a", 0.0768, 0.4102, 0.1723], ["C", "4a", 0.1124, 0.0532, 0], ["C", "4a", 0.1509, 0.2513, 0.0931], ["C", "4a", 0.1745, 0.8849, 0.9091], ["H", "4a", 0.1947, 0.198, 0.5658], ["H", "4a", 0.2336, 0.4604, 0.6807], ["N", "4a", 0.0149, 0.5313, 0.2363], ["N", "4a", 0.0796, 0.0314, 0.4911], ["N", "4a", 0.2214, 0.7428, 0.829], ["N", "4a", 0.2481, 0.3049, 0.1162]], "relaxed_in": "r²SCAN+rVV10", "starting_structure": "a measured one from the Crystallography Open Database"}, "ground_state": {"method": "r²SCAN+rVV10", "program": "dft", "energy_above_hull_meV_per_atom": 398, "band_gap_eV": 2.62, "magnetic_order": "none"}, "notes_on_the_results": {"notes": ["With 2% less and more volume (steps of 0.02 in ln V), and the shape and atoms relaxed, the pressure changes by +0.38 and −0.32 GPa, which is a bulk modulus of 17.5 GPa. Each 1% of volume changes a by 0.30%, b by 0.01% and c by 0.69%.", "The r²SCAN+rVV10 gap changes by −41 meV when squeezed and by +42 meV when stretched, so dE/d ln V is 2.09 eV and dE/dP is −119.6 meV per GPa.", "The gap stays direct, so the least direct gap has nearly the same slope.", "The remaining notes are on the crystal's structure and ground state.", "Its volume ends 6% smaller than in the measured structure from which it began. The calculation leaves out thermal and zero-point expansion."]}, "run_times": {"this_property": ["r²SCAN+rVV10 relaxation in a fixed cell, 8 runs (44 atoms, 80 k-points): from 30 s (1 step) to 75 s (6 steps) on 16 vCPUs (Intel Xeon), summing to 7.3 min.", "r²SCAN+rVV10 single point with band energies, 3 runs (44 atoms, 16 k-points, bands at 28 k-points): 17 to 18 s each on 16 vCPUs (Intel Xeon), summing to 52 s.", "Together these used 2.2 vCPU-hours."]}}